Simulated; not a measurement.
{"property": "hyperfine couplings of a paramagnetic defect, as ESR and ENDOR would see them", "host": "wurtzite GaN", "formula": "GaN", "defect": "Al on a site of Ga next to Ca on a site of Ga", "symbol": "Al_Ga–Ca_Ga", "charge": 1, "spin_S": "1", "method": "Every coupling is calculated by DFT, and not measured, in the plane-wave PAW program VASP 6.6.1 (a patched build), with the tensors as in Szász, Hornos, Marsman and Gali (Phys. Rev. B 88, 075202). Each is under its method's name: the screened hybrid HSE06; DD-PBE0, an unscreened hybrid with a share of 1/ε∞ = 0.184 of exact exchange (with ε∞ from r²SCAN in our DFT code); the meta-GGA r²SCAN; or the GGA PBEsol. With less exact exchange a trapped carrier tends to spread further. The cell has 156 sites, on r²SCAN's lattice from our DFT code, with the Γ point alone, a cutoff of 405 eV and the PAW files Al_GW, Ca_sv_GW, Ga_d_GW and N. The starting structure and the spin came from an earlier search over sites, shapes and spins, in r²SCAN and HSE06 in our DFT code. HSE06 relaxed it at that spin, aiming at forces under 0.05 eV/Å. Each method was then made self-consistent at that one structure and spin, from HSE06's orbitals. To show the one k-point's error, which is probably smaller in the hybrids, PBEsol was also run on a 2×2×2 Monkhorst–Pack mesh. The contact term includes VASP's perturbative term for the core's polarisation at N, which VASP finds with a GGA's potential in every method. It leaves out the frozen core's polarisation at Al, Ca and Ga. No zero-field splitting is given, since this method can't give one for spins on heavier atoms or on separate anions. The calculation is scalar-relativistic, with no spin–orbit coupling, and so has no g shift and no orbital term. It has no vibrations either. Nuclear spins, moments and abundances are from EasySpin's table, after Stone (IAEA INDC(NDS)-0658 and 0650).", "lab_check": "For nuclei other than transition-metal guests' own, the method passed its check against 73 measured couplings of 45 centres: HSE06's median error in a coupling's size was 7%, with 65 within 30%. DD-PBE0's was 7%, r²SCAN's 10% and PBEsol's 19%. HSE06's median error in 16 measured quadrupole couplings' sizes was 8%, and 58 of 71 centres had the point group of their source's model. Signs weren't checked, and many of the measured values were read from abstracts or from others' tables. Another 8 measured centres have no finished calculation.", "known_error": "In tests in HSE06 on a few centres, the largest coupling of the atom with the most spin changed by up to 7% in a cell twice as large (5 centres, in SiC, AlN, Si₃N₄ and HfO₂), by up to 3% with a higher cutoff and finer grids (9 centres), and by under 1% when relaxed further (10). In the first two of those tests, weaker couplings changed by up to 11% and 6%. All of those were at the Γ point. For five more centres in smaller cells of InGaZnO₄, In₂O₃ and ZnO, three of them at a mean-value point, the higher cutoff and finer grids changed none by over 4%. In narrower gaps the spin reaches further, and the errors are larger: for Se⁺ in Si, in PBEsol, 512 sites on a mesh changed the nearest Si's coupling by about 20%, and a weaker one by over a factor of two. Each PAW file was tested on a few small radicals or free ions, against all-electron X2C in PySCF in the same functional, with the coupling's operator by our own code. Each isotope below has VASP's error in a for the worst test with s-like spin, and for the worst with pure p or d spin, whose a comes from polarisation alone, where there was such a test. Those errors are percentages of the all-electron HSE06 value, and a positive one lies on the side away from zero. With p or d spin, much of r²SCAN's and PBEsol's difference from HSE06 in a is this error in the core's treatment, so b and the atoms' spins compare the functionals more fairly. The field gradients weren't tested in that way. Quadrupole couplings of B, Zn, Ga, Ge and In may be somewhat off. Searching 61 defects again, with three times the random moves, found a lower state at 7 of their 183 stable charges (4%).", "definitions": "Couplings are for H = S·A·I, with the state's whole spin S, and include the sign of the isotope's magnetic moment. The isotropic part a is the contact term. The axial part b is half of the dipolar principal value of largest size, so an axial tensor has a + 2b along its axis and a − b across it. At g = 2, 28.0 MHz splits a line by 1 mT. Vzz is the electric field gradient's principal value of largest size, and η is |Vxx − Vyy|/|Vzz|. In the methods other than HSE06, b and Vzz are from the principal values whose axes lie nearest to HSE06's. An atom's spin is the net spin, in electrons, of all the space that is nearer to it than to any other atom, so a vacancy's is shared among its neighbours. The parts by angular momentum are those within its PAW sphere, which misses much of a diffuse orbital and can take in some of a neighbour's. Places are in Å from the defect's middle. They and the axes are in the Cartesian frame of the primitive cell below. A small v is a vacancy.", "notes": ["The quadrupole coupling of Al may be somewhat too small, through its PAW file."], "structure_in_HSE06": {"in_words": "One Al lies on a 4-fold site of Ga, with 4 N at 1.85 to 1.91 Å. One Ca lies on a 4-fold site of Ga, with 4 N at 2.19 to 2.27 Å. Those two atoms are 3.29 Å apart.", "atoms_as_element_x_y_z_spin": ["Al 0.80 1.44 0.07 0.00", "Ca -0.80 -1.44 -0.07 0.09", "N -0.75 0.69 -0.60 0.03", "N 0.83 3.22 -0.54 0.01", "N 0.80 1.38 1.98 0.00", "N 2.35 0.49 -0.54 0.00", "N -0.79 -1.39 2.16 0.01", "N -2.72 -2.48 -0.68 0.75", "N 1.12 -2.48 -0.67 0.75"]}, "spin_on_all_atoms_by_element": {"HSE06": {"Al": 0.0, "Ca": 0.09, "Ga": -0.05, "N": 1.96}, "DD-PBE0": {"Al": 0.0, "Ca": 0.08, "Ga": -0.04, "N": 1.96}, "r²SCAN": {"Al": 0.0, "Ca": 0.07, "Ga": -0.06, "N": 1.99}, "PBEsol": {"Al": 0.0, "Ca": 0.06, "Ga": 0.0, "N": 1.94}, "PBEsol on the mesh": {"Al": 0.0, "Ca": 0.06, "Ga": 0.01, "N": 1.93}}, "isotopes": {"⁴³Ca": {"I": "7/2", "γ/2π_MHz/T": -2.869, "Q_barn": -0.0408, "natural_abundance_percent": 0.135, "tests_on_radicals": {"with s-like spin": {"all_electron_a_in_HSE06_MHz": -299, "VASP's_error_percent": {"HSE06": 2, "r²SCAN": 3, "PBEsol": 3}}, "VASP's_error_in_b_in_HSE06_percent": -3}}, "²⁷Al": {"I": "5/2", "γ/2π_MHz/T": 11.103, "Q_barn": 0.1466, "natural_abundance_percent": 100.0, "tests_on_radicals": {"with s-like spin": {"all_electron_a_in_HSE06_MHz": 640, "VASP's_error_percent": {"HSE06": -1, "r²SCAN": -5, "PBEsol": 0}}, "with pure p spin": {"all_electron_a_in_HSE06_MHz": -118, "VASP's_error_percent": {"HSE06": 4, "r²SCAN": 11, "PBEsol": -4}}, "VASP's_error_in_b_in_HSE06_percent": 0}}, "⁶⁹Ga": {"I": "3/2", "γ/2π_MHz/T": 10.248, "Q_barn": 0.171, "natural_abundance_percent": 60.108, "tests_on_radicals": {"with s-like spin": {"all_electron_a_in_HSE06_MHz": 1783, "VASP's_error_percent": {"HSE06": -1, "r²SCAN": -3, "PBEsol": 0}}, "with pure p spin": {"all_electron_a_in_HSE06_MHz": -310, "VASP's_error_percent": {"HSE06": 22, "r²SCAN": 31, "PBEsol": 5}}, "VASP's_error_in_b_in_HSE06_percent": -2}}, "¹⁴N": {"I": "1", "γ/2π_MHz/T": 3.078, "Q_barn": 0.02044, "natural_abundance_percent": 99.632, "tests_on_radicals": {"with s-like spin": {"all_electron_a_in_HSE06_MHz": 127, "VASP's_error_percent": {"HSE06": 2, "r²SCAN": 13, "PBEsol": 5}}, "with pure p spin": {"all_electron_a_in_HSE06_MHz": 26.2, "VASP's_error_percent": {"HSE06": 6, "r²SCAN": 67, "PBEsol": 22}}, "VASP's_error_in_b_in_HSE06_percent": 3}}}, "about_the_shells": "No symmetry was imposed on the runs. The approximate point group has those of the crystal's operations that keep the nearby atoms within 0.07 Å (0.2 Å in a flexible network, if its bonds match), and the main spins and their couplings within 15%, in HSE06 or on a mesh if one was run. Spins and tensors are averaged over it, since the supercell and its k-point often have less symmetry than the defect. Where they split like nuclei by more than that, the group found is too low. A shell is the nuclei of one element that lie about as far from the defect's middle and whose principal values match within about 5% of the largest, by symmetry or by chance. Its values are their mean, and its place, neighbours and axis are those of one of them. Only the defect's own atoms, those with the most spin and the most strongly coupled are given, and none that lies nearly as close to the defect's image in the next cell. The values are for one frozen structure, whose spin can be gathered on fewer atoms than ESR finds. A real centre that hops or tunnels between like distortions shows their average, and one on another of the host's sites may differ.", "approximate_point_group": "C1", "shells": [{"nucleus": "⁴³Ca", "count": 1, "role": "the defect's own", "place_Å": "-0.80 -1.44 -0.07", "from_the_nearest_atom_with_the_most_spin_Å": 2.27, "neighbours": "4 N at 2.19 to 2.27 Å", "spin_on_each_atom": {"HSE06": 0.086, "DD-PBE0": 0.082, "r²SCAN": 0.069, "PBEsol": 0.055, "PBEsol on the mesh": 0.061}, "spin_in_its_sphere_in_HSE06": {"s": 0.012, "p": 0.02, "d": 0.058}, "isotropic_a_MHz": {"HSE06": -17.2, "DD-PBE0": -9.95, "r²SCAN": -2.68, "PBEsol": 3.81, "PBEsol on the mesh": 4.08}, "axial_b_MHz": {"HSE06": 2.98, "DD-PBE0": 2.91, "r²SCAN": 2.52, "PBEsol": 1.88, "PBEsol on the mesh": 2.22}, "principal_values_in_HSE06_MHz": [-22.7, -17.7, -11.3], "quadrupole_coupling_eQVzz/h_MHz": {"HSE06": -3.48, "DD-PBE0": -3.15, "r²SCAN": -2.65, "PBEsol": -2.14, "PBEsol on the mesh": -2.12}, "η_in_HSE06": 0.9}, {"nucleus": "²⁷Al", "count": 1, "role": "the defect's own", "place_Å": "0.80 1.44 0.07", "from_the_nearest_atom_with_the_most_spin_Å": 4.0, "neighbours": "4 N at 1.85 to 1.91 Å", "spin_on_each_atom": {"HSE06": -0.001, "DD-PBE0": -0.001, "r²SCAN": -0.001, "PBEsol": 0.001, "PBEsol on the mesh": 0.001}, "isotropic_a_MHz": {"HSE06": -1.01, "DD-PBE0": -1.44, "r²SCAN": -2.23, "PBEsol": -2.17, "PBEsol on the mesh": -1.82}, "axial_b_MHz": {"HSE06": 0.19, "DD-PBE0": 0.2, "r²SCAN": 0.19, "PBEsol": 0.15, "PBEsol on the mesh": 0.17}, "principal_values_in_HSE06_MHz": [-1.24, -1.17, -0.62], "axis_of_b_in_HSE06": "0.24 0.93 0.27", "quadrupole_coupling_eQVzz/h_MHz": {"HSE06": 3.27, "DD-PBE0": 3.23, "r²SCAN": 3.13, "PBEsol": 3.18, "PBEsol on the mesh": 3.13}, "η_in_HSE06": 0.79}, {"nucleus": "⁶⁹Ga", "count": 2, "place_Å": "0.83 -4.25 0.12", "from_the_nearest_atom_with_the_most_spin_Å": 1.96, "neighbours": "4 N at 1.92 to 1.96 Å", "spin_on_each_atom": {"HSE06": -0.008, "DD-PBE0": -0.007, "r²SCAN": -0.007, "PBEsol": -0.001, "PBEsol on the mesh": -0.001}, "spin_in_its_sphere_in_HSE06": {"s": -0.006, "p": -0.011, "d": 0.009}, "isotropic_a_MHz": {"HSE06": -50.8, "DD-PBE0": -48.3, "r²SCAN": -45.7, "PBEsol": -29.2, "PBEsol on the mesh": -30.1}, "axial_b_MHz": {"HSE06": 0.97, "DD-PBE0": 1.21, "r²SCAN": 1.27, "PBEsol": 1.13, "PBEsol on the mesh": 1.27}, "principal_values_in_HSE06_MHz": [-52.3, -51.2, -48.8], "axis_of_b_in_HSE06": "-0.60 0.79 0.12", "quadrupole_coupling_eQVzz/h_MHz": {"HSE06": 22.0, "DD-PBE0": 20.6, "r²SCAN": 16.9, "PBEsol": 13.1, "PBEsol on the mesh": 14.0}, "η_in_HSE06": 0.29}, {"nucleus": "⁶⁹Ga", "count": 1, "place_Å": "-2.43 -4.25 0.12", "from_the_nearest_atom_with_the_most_spin_Å": 4.05, "neighbours": "4 N at 1.92 to 1.96 Å", "spin_on_each_atom": {"HSE06": -0.008, "DD-PBE0": -0.007, "r²SCAN": -0.007, "PBEsol": -0.001, "PBEsol on the mesh": -0.001}, "spin_in_its_sphere_in_HSE06": {"s": -0.006, "p": -0.011, "d": 0.008}, "isotropic_a_MHz": {"HSE06": -51.1, "DD-PBE0": -48.3, "r²SCAN": -46.2, "PBEsol": -29.7, "PBEsol on the mesh": -30.2}, "axial_b_MHz": {"HSE06": 0.94, "DD-PBE0": 1.16, "r²SCAN": 1.22, "PBEsol": 1.12, "PBEsol on the mesh": 1.21}, "principal_values_in_HSE06_MHz": [-52.5, -51.5, -49.2], "axis_of_b_in_HSE06": "0.59 0.79 0.14", "quadrupole_coupling_eQVzz/h_MHz": {"HSE06": 21.0, "DD-PBE0": 19.6, "r²SCAN": 15.9, "PBEsol": 12.4, "PBEsol on the mesh": 13.1}, "η_in_HSE06": 0.43}, {"nucleus": "⁶⁹Ga", "count": 1, "place_Å": "2.49 -1.32 0.12", "from_the_nearest_atom_with_the_most_spin_Å": 1.96, "neighbours": "4 N at 1.93 to 1.96 Å", "spin_on_each_atom": {"HSE06": -0.008, "DD-PBE0": -0.007, "r²SCAN": -0.008, "PBEsol": -0.002, "PBEsol on the mesh": -0.002}, "spin_in_its_sphere_in_HSE06": {"s": -0.006, "p": -0.011, "d": 0.008}, "isotropic_a_MHz": {"HSE06": -50.8, "DD-PBE0": -48.4, "r²SCAN": -45.1, "PBEsol": -28.5, "PBEsol on the mesh": -29.4}, "axial_b_MHz": {"HSE06": 0.93, "DD-PBE0": 1.17, "r²SCAN": 1.24, "PBEsol": 1.11, "PBEsol on the mesh": 1.21}, "principal_values_in_HSE06_MHz": [-52.3, -51.1, -48.9], "axis_of_b_in_HSE06": "0.98 -0.15 -0.12", "quadrupole_coupling_eQVzz/h_MHz": {"HSE06": 22.6, "DD-PBE0": 21.3, "r²SCAN": 17.8, "PBEsol": 13.8, "PBEsol on the mesh": 14.7}, "η_in_HSE06": 0.19}, {"nucleus": "¹⁴N", "count": 1, "role": "the one with the most spin in HSE06", "place_Å": "1.12 -2.48 -0.67", "neighbours": "3 Ga at 1.96 to 1.98 Å and 1 Ca at 2.27 Å", "spin_on_each_atom": {"HSE06": 0.752, "DD-PBE0": 0.698, "r²SCAN": 0.584, "PBEsol": 0.387, "PBEsol on the mesh": 0.425}, "spin_in_its_sphere_in_HSE06": {"s": 0.019, "p": 0.495}, "isotropic_a_MHz": {"HSE06": 13.5, "DD-PBE0": 11.9, "r²SCAN": 19.2, "PBEsol": 5.8, "PBEsol on the mesh": 6.37}, "core's_part_of_a_in_HSE06_MHz": -18.0, "axial_b_MHz": {"HSE06": 17.7, "DD-PBE0": 16.5, "r²SCAN": 14.0, "PBEsol": 8.82, "PBEsol on the mesh": 9.69}, "principal_values_in_HSE06_MHz": [48.8, -4.19, -4.16], "axis_of_b_in_HSE06": "0.82 -0.47 -0.31", "quadrupole_coupling_eQVzz/h_MHz": {"HSE06": 4.0, "DD-PBE0": 3.51, "r²SCAN": 2.34, "PBEsol": 0.51, "PBEsol on the mesh": 0.77}, "η_in_HSE06": 0.01}, {"nucleus": "¹⁴N", "count": 1, "place_Å": "-2.72 -2.48 -0.68", "from_the_nearest_atom_with_the_most_spin_Å": 3.84, "neighbours": "3 Ga at 1.96 to 1.98 Å and 1 Ca at 2.26 Å", "spin_on_each_atom": {"HSE06": 0.747, "DD-PBE0": 0.689, "r²SCAN": 0.552, "PBEsol": 0.373, "PBEsol on the mesh": 0.418}, "spin_in_its_sphere_in_HSE06": {"s": 0.019, "p": 0.493}, "isotropic_a_MHz": {"HSE06": 13.4, "DD-PBE0": 11.7, "r²SCAN": 18.0, "PBEsol": 5.55, "PBEsol on the mesh": 6.16}, "core's_part_of_a_in_HSE06_MHz": -17.9, "axial_b_MHz": {"HSE06": 17.6, "DD-PBE0": 16.4, "r²SCAN": 13.3, "PBEsol": 8.48, "PBEsol on the mesh": 9.53}, "principal_values_in_HSE06_MHz": [48.6, -4.19, -4.16], "axis_of_b_in_HSE06": "0.82 0.48 0.31", "quadrupole_coupling_eQVzz/h_MHz": {"HSE06": 3.97, "DD-PBE0": 3.45, "r²SCAN": 2.06, "PBEsol": 0.42, "PBEsol on the mesh": 0.71}, "η_in_HSE06": 0.02}, {"nucleus": "⁶⁹Ga", "count": 1, "place_Å": "-2.44 -2.32 -2.64", "from_the_nearest_atom_with_the_most_spin_Å": 4.07, "neighbours": "4 N at 1.91 to 1.98 Å", "spin_on_each_atom": {"HSE06": -0.005, "DD-PBE0": -0.004, "r²SCAN": -0.005, "PBEsol": 0.0, "PBEsol on the mesh": 0.0}, "spin_in_its_sphere_in_HSE06": {"s": -0.005, "p": -0.01, "d": 0.009}, "isotropic_a_MHz": {"HSE06": -42.8, "DD-PBE0": -41.6, "r²SCAN": -43.0, "PBEsol": -28.2, "PBEsol on the mesh": -29.8}, "axial_b_MHz": {"HSE06": 0.94, "DD-PBE0": 0.9, "r²SCAN": 0.72, "PBEsol": 0.76, "PBEsol on the mesh": 0.85}, "principal_values_in_HSE06_MHz": [-44.6, -43.0, -41.0], "quadrupole_coupling_eQVzz/h_MHz": {"HSE06": 24.9, "DD-PBE0": 23.3, "r²SCAN": 19.3, "PBEsol": 14.9, "PBEsol on the mesh": 16.2}, "η_in_HSE06": 0.52}], "agreement_between_methods": {"about": "Each is against HSE06. The overlap is 1 − Σ|s − s′|/Σ(|s| + |s′|) over all atoms, and is 1 where their spins are the same. The counts and the mean are over the shells above that have a principal value of 5 MHz or more in HSE06, and the mean is of the changes' sizes, in the principal value whose axis lies nearest to that of HSE06's largest.", "DD-PBE0": {"overlap_of_the_atoms'_spins": 0.94, "shells_with_the_same_sign_of_a": "7 of 7", "same_strongest_shell": false, "mean_change_in_the_largest_principal_value_percent": 9}, "r²SCAN": {"overlap_of_the_atoms'_spins": 0.81, "shells_with_the_same_sign_of_a": "7 of 7", "same_strongest_shell": true, "mean_change_in_the_largest_principal_value_percent": 15}, "PBEsol": {"overlap_of_the_atoms'_spins": 0.62, "shells_with_the_same_sign_of_a": "6 of 7", "same_strongest_shell": true, "mean_change_in_the_largest_principal_value_percent": 52}}, "host_crystal": {"space_group": "P6_3mc", "primitive_cell_Å": ["3.1839 0.0000 0.0000", "-1.5920 2.7574 0.0000", "0.0000 0.0000 5.1846"], "supercell_matrix": [[3, -1, 1], [-2, -3, 2], [1, -2, -2]], "nearest_image_Å": 12.6}, "run_times": ["a rough start in PBEsol or PBEsol+U, an HSE06 relaxation, and the couplings in HSE06 and then in the three other methods, and in PBEsol on a mesh, in VASP (156 atoms): 8,534 s on 32 vCPUs (AMD EPYC)."]}